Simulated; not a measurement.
{"formula": "Cu2CoMn3(PO4)6", "space_group": "P1", "property": "band gap and magnetic moments under pressure", "method": {"name": "r²SCAN+U (U = 2.3 eV on Co and 1.7 eV on Mn), from cells of slightly less and more volume with the shape and atoms relaxed, at 0 K", "program": "dft", "known_error": "In our tests of r²SCAN on nine mostly stiff crystals without moments, the gap's dE/d ln V was on average 1.0 eV from the measured one and its dE/dP 7 meV per GPa, though a soft crystal's error per GPa can be many times that, and those tests say nothing of a magnet's slopes."}, "notes": ["The remaining notes are on the crystal's structure and ground state.", "r²SCAN binds monovalent Cu in oxides too weakly against divalent Cu and the metal, by about 0.1 eV for each Cu atom in our test against measurement. So it makes Cu₂O unstable against CuO and Cu, though the real one is stable.", "r²SCAN+U can choose the wrong magnetic order, or give one to a crystal that really has none.", "With a U, an order of the d orbitals can distort a crystal far more than it really does."], "caution": "Some of these results are doubtful; see the notes after them.", "structure": {"cell": {"a": 8.168, "b": 8.273, "c": 8.439, "alpha": 117.64, "beta": 92.27, "gamma": 118.37}, "sites": [["Cu", "1a", 0, 0, 0], ["Cu", "1a", 0.4921, 0.9881, 0.4851], ["Co", "1a", 0.135, 0.7073, 0.8462], ["Mn", "1a", 0.3595, 0.2864, 0.6419], ["Mn", "1a", 0.636, 0.7094, 0.3473], ["Mn", "1a", 0.8555, 0.2807, 0.1349], ["P", "1a", 0.0349, 0.7791, 0.2393], ["P", "1a", 0.2475, 0.5076, 0.4556], ["P", "1a", 0.4476, 0.2166, 0.964], ["P", "1a", 0.5504, 0.7904, 0.0316], ["P", "1a", 0.7433, 0.4782, 0.5212], ["P", "1a", 0.9485, 0.1978, 0.7397], ["O", "1a", 0.0426, 0.8214, 0.0788], ["O", "1a", 0.0879, 0.3331, 0.2556], ["O", "1a", 0.1099, 0.1687, 0.6838], ["O", "1a", 0.1937, 0.6382, 0.6092], ["O", "1a", 0.2355, 0.941, 0.3995], ["O", "1a", 0.2438, 0.0373, 0.9419], ["O", "1a", 0.3048, 0.3753, 0.4914], ["O", "1a", 0.382, 0.813, 0.9921], ["O", "1a", 0.414, 0.6836, 0.4285], ["O", "1a", 0.4458, 0.1928, 0.7717], ["O", "1a", 0.4874, 0.4368, 0.1202], ["O", "1a", 0.5311, 0.5882, 0.8777], ["O", "1a", 0.5623, 0.8182, 0.2272], ["O", "1a", 0.5796, 0.2923, 0.5358], ["O", "1a", 0.6062, 0.1806, 0.0062], ["O", "1a", 0.6691, 0.5968, 0.4792], ["O", "1a", 0.7456, 0.0132, 0.5716], ["O", "1a", 0.7566, 0.9846, 0.0645], ["O", "1a", 0.8112, 0.3645, 0.3652], ["O", "1a", 0.8788, 0.8105, 0.3162], ["O", "1a", 0.9042, 0.6586, 0.7153], ["O", "1a", 0.9296, 0.1624, 0.9078], ["O", "1a", 0.9787, 0.4125, 0.7943], ["O", "1a", 0.9829, 0.5468, 0.1598]], "relaxed_in": "r²SCAN+U (U = 2.3 eV on Co and 1.7 eV on Mn)", "starting_structure": "a calculated one from the Alexandria database"}, "values": {"gap_slope_with_pressure_meV_per_GPa": null, "gap_slope_with_log_volume_eV": null, "least_direct_gap_slope_with_log_volume_eV": null, "log_moment_slope_with_log_volume": 0.22, "hydrostatic_bulk_modulus_GPa": 134}, "ground_state": {"method": "r²SCAN+U", "program": "dft", "energy_above_hull_meV_per_atom": 57, "band_gap_eV": 0.55, "magnetic_order": "ferrimagnetic", "kind_of_order_is_decided_in_this_method": false}, "notes_on_the_results": {"notes": ["With 2% less and more volume (steps of 0.02 in ln V), and the shape and atoms relaxed, in the same magnetic order, the pressure changes by +2.81 and −2.56 GPa, which is a bulk modulus of 134 GPa. Each 1% of volume changes a by 0.29%, b by 0.38% and c by 0.30%, and the angles too.", "The r²SCAN+U gap changes by +4 meV when squeezed and by +18 meV when stretched. Those make no single slope. The squeezed side alone gives a dE/d ln V of −0.18 eV and the stretched side 0.89, and neither counts as a result.", "The least direct gap changes by −1 meV when squeezed and by +21 meV when stretched. Those make no single slope. The squeezed side alone gives a dE/d ln V of 0.05 eV and the stretched side 1.07, and neither counts as a result.", "The integral of the spin density's size, which is 0.46 μB per atom, changes by −0.40% when squeezed and by +0.49% when stretched, so d ln m/d ln V is 0.22. The net moment doesn't change.", "The remaining notes are on the crystal's structure and ground state.", "The crystal's relaxation began in space group R3 with 36 atoms in the primitive cell, and didn't keep that symmetry.", "The crystal has moments on Cu, which has no U, and in our tests on such compounds the gap in r²SCAN+U was typically a third of HSE06's."]}, "run_times": {"this_property": ["r²SCAN+U relaxation in a fixed cell, 11 runs (72 atoms, 60 k-points, spin-polarised): from 7.7 min (10 steps) to 22 min (9 steps) on 16 vCPUs (AMD EPYC), summing to 2.5 h.", "r²SCAN+U single point, 3 runs (36 atoms, spin-polarised): from 1.8 min to 2.2 min (both of those: 5×5×5 k-mesh) on 16 vCPUs (AMD EPYC), summing to 6.0 min.", "r²SCAN+U single point with band energies, 3 runs (36 atoms, spin-polarised): from 2.3 min to 4.8 min (both of those: 5×5×5 k-mesh, bands at 51 k-points) on 16 vCPUs (AMD EPYC), summing to 9.5 min.", "Together these used 45 vCPU-hours."]}}